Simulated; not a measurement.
{"formula": "BaPtO3", "space_group": "P6_3cm", "property": "spin–orbit splittings at the band edges", "method": {"name": "r²SCAN with spin–orbit coupling", "program": "dft", "known_error": "In our tests on 11 semiconductors with no atom heavier than tellurium, r²SCAN's split-off energies were typically 5% under the measured ones (in Carrier and Wei, arXiv:cond-mat/0403409), while its gaps are usually too narrow, and its spin splittings have had only one test against measurement (Sakano et al., arXiv:1205.3005)."}, "notes": ["The bands, and so the gap, were made self-consistent with spin–orbit coupling, with no atom moved.", "Coordinates of k are in the reciprocal axes of the conventional cell.", "The remaining notes are on the crystal's structure and ground state.", "In our tests on compounds of Rh, Ir, Pd, Pt or Au with oxygen or a halogen, the gap in r²SCAN was typically 30 to 50% narrower than HSE06's, which may itself be too wide.", "With spin–orbit coupling a gap in r²SCAN is usually too narrow, so it needn't be nearer the real one than the gap without."], "caution": "The crystal's structure or ground state is in some doubt; see the notes after the results.", "structure": {"cell": {"a": 9.802, "c": 5.587}, "sites": [["Ba", "6c", 0.3342, 0, 0], ["Pt", "2a", 0, 0, 0.1217], ["Pt", "4b", "1/3", "2/3", 0.3719], ["O", "6c", 0.1513, 0, 0.3702], ["O", "12d", 0.1827, 0.5154, 0.6234]], "relaxed_in": "r²SCAN", "starting_structure": "a guess, made by putting other elements into another crystal's structure, and relaxing or resizing it with learned potentials"}, "values": {"r²SCAN_gap_without_the_coupling_eV": 2.35, "r²SCAN_gap_with_the_coupling_eV": 2.19, "valence_top_at": "M", "conduction_bottom_at": "near k = (0.5, 0, 0.48)", "valence_spin_splitting_meV": 0, "valence_spin_splitting_coefficient_α_eV_Å": "under 0.05", "conduction_spin_splitting_meV": 0}, "ground_state": {"method": "r²SCAN", "program": "dft", "energy_above_hull_meV_per_atom": 0, "magnetic_order": "none"}, "notes_on_the_results": {"notes": ["Without the coupling, neither edge is a threefold level that lies clear of the other bands, so no split-off energy is given.", "Spins at the valence edge: the band's two branches lie within 1 meV of each other. Near M they have no splitting that is linear in k, or one with a coefficient under 0.05 eV Å. The fit gives about 0.020, which is too small to be resolved here.", "Spins at the conduction edge: the band's two branches lie within 1 meV of each other. The edge lies 0.023 Å⁻¹ from L, where time reversal makes them meet, and 2.3 meV lower than the band there. That is more than the splitting, so the edge has been moved by something else, and no linear coefficient describes it.", "The remaining notes are on the crystal's structure and ground state.", "The ground state's band edges weren't searched for again with spin–orbit coupling, so its gap with that may be too wide."]}, "run_times": {"this_property": ["r²SCAN+SOC single point with band energies (30 atoms, 36 k-points, with a search for the band edges over many further k-points): 86 s on 16 vCPUs (AMD EPYC)."]}}